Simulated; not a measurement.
{"formula": "BBr3", "space_group": "P6_3/m", "property": "spin–orbit splittings at the band edges", "method": {"name": "r²SCAN with spin–orbit coupling", "program": "dft", "known_error": "In our tests on 11 semiconductors with no atom heavier than tellurium, r²SCAN's split-off energies were typically 5% under the measured ones (in Carrier and Wei, arXiv:cond-mat/0403409), while its gaps are usually too narrow, and its spin splittings have had only one test against measurement (Sakano et al., arXiv:1205.3005)."}, "notes": ["The bands, and so the gap, were made self-consistent with spin–orbit coupling, with no atom moved.", "The crystal has an inversion, which with time reversal keeps every level twofold, so no band's spins are split.", "Coordinates of k are in the reciprocal axes of the conventional cell.", "The remaining notes are on the crystal's structure and ground state.", "In a crystal of molecules, the gap in r²SCAN+rVV10 was typically 35 to 45% narrower than by G₀W₀ in our tests."], "values": {"r²SCAN_gap_without_the_coupling_eV": 4.03, "r²SCAN_gap_with_the_coupling_eV": 4.0, "valence_top_at": "K", "conduction_bottom_at": "near k = (0, 0, 0.17)", "valence_spin_splitting_meV": 0, "valence_spin_splitting_coefficient_α_eV_Å": 0, "conduction_spin_splitting_meV": 0, "conduction_spin_splitting_coefficient_α_eV_Å": 0}, "structure": {"cell": {"a": 6.391, "c": 6.717}, "sites": [["B", "2c", "1/3", "2/3", 0.25], ["Br", "6h", 0.045, 0.3611, 0.25]], "relaxed_in": "r²SCAN+rVV10", "starting_structure": "a measured one from the Crystallography Open Database"}, "ground_state": {"method": "r²SCAN+rVV10", "program": "dft", "energy_above_hull_meV_per_atom": 0, "magnetic_order": "none"}, "notes_on_the_results": {"notes": ["Without the coupling, neither edge is a threefold level that lies clear of the other bands, so no split-off energy is given."]}, "run_times": {"this_property": ["r²SCAN single point, 2 runs (8 atoms): 11 s (4×4×4 k-mesh) and 12 s (6×6×6 k-mesh) on 4 vCPUs (Intel Xeon).", "r²SCAN single point with band energies, 2 runs (8 atoms, 4×4×4 k-mesh): 11 s (bands at 50 k-points) and 20 s (bands at 66 k-points) on 4 vCPUs (Intel Xeon).", "r²SCAN+SOC single point with band energies (8 atoms, 4×4×4 k-mesh, with a search for the band edges over many further k-points): 6 s on 16 vCPUs (Intel Xeon).", "Together these used 5.2 vCPU-minutes."]}}